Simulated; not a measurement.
{"formula": "Si3N4", "space_group": "P6_3/m", "property": "a dopant's or impurity's charge states, levels and formation energy", "of": {"defect": "H on N's site", "site": ["N", "2c", "1/3", "2/3", 0.25]}, "series": ["Guests on N's site in Si3N4 (P6_3/m)", "H on N's site in different crystals"], "results": {"r²SCAN": {"method": {"name": "r²SCAN supercell at one k-point, searched from several starting structures in PBEsol, corrected for its size, and set against HSE06's band edges, with the energies of the states that are stable or nearly so from a larger supercell of 168 atoms", "program": "VASP 6.6.1 for the supercells and the alignment of the band edges, and our DFT code for the host's permittivities, gap in HSE06 and competing phases, with our own scripts for the search, the relaxations and the size correction", "known_error": "As it's run here, against 16 measured levels of s and p elements on a site (12 in Si or Ge), this method was 0.09 eV off on average, or 7% of the gap (34% at worst), where guessing mid-gap is 31% off. That passed our mark. It gave no value for 2 more. The tests of the method as it's run here weren't blind: the calculation, and our rules for which values count, were refined after results on those cases had been seen, though nothing was fitted to them. Formation energies were checked only for 8 interstitial 3d metals in Si, and were 0.43 eV (16%) from measured ones on average, and mostly too low.", "formation_energies": "They are VASP's, all lowered by 0.11 eV, which is our DFT code's difference from it on single points at a charge of 0, each with its own elements. That is because VASP's PAW files here are lighter."}, "values": {"host_band_gap_in_HSE06_eV": 5.77, "stable_charges": [2, 0, -2], "transition_levels": [{"charges": "+2/0", "above_valence_band_eV": 2.11, "below_conduction_band_eV": 3.66}, {"charges": "0/-2", "above_valence_band_eV": 4.46, "below_conduction_band_eV": 1.31}], "formation_energy_with_fermi_level_at_valence_band_top_eV": {"+2": -0.26, "+1": 2.0, "0": 3.95, "-1": 8.57, "-2": 12.87, "-3": 18.68, "-4": 24.89}, "formation_energy_with_fermi_level_in_mid_gap_eV": 3.95, "growth_for_these_energies": {"favours_the_defect": "most", "chemical_potentials_from_elements_at_0_K_eV": {"H": -0.71, "N": -2.23}, "in_equilibrium_with": ["H₂ gas at 1000 K and 1 bar", "elemental Si"]}, "capture_of_a_carrier": {"charge_before": 2, "captures": "electron", "zero_phonon_line_eV": 3.51, "relaxation_energy_eV": 1.15, "mean_phonon_energy_meV": 72, "huang_rhys_factor": 16.0, "classical_barrier_to_nonradiative_capture_eV": 1.21, "emission_peak_if_radiative_eV": 2.36, "emission_width_at_300_K_eV": 0.72}}, "bader_charges": {"method": "Bader's partition of r²SCAN's density in our DFT code, on VASP's structures and spins, in units of e. They are usually much smaller than formal charges.", "by_the_cell's_charge": {"+2": {"guest": -0.72, "atom_that_it_replaces": -2.41, "nearest_neighbours": [{"element": "Si", "count": 2, "mean_charge": 3.09, "in_the_perfect_crystal": 3.22}]}, "0": {"guest": -0.78, "atom_that_it_replaces": -2.41, "nearest_neighbours": [{"element": "Si", "count": 1, "mean_charge": 3.13, "in_the_perfect_crystal": 3.22}]}, "−2": {"guest": -0.75, "atom_that_it_replaces": -2.41, "nearest_neighbours": [{"element": "Si", "count": 2, "mean_charge": 2.27, "in_the_perfect_crystal": 3.22}]}}}, "second_code": {"method": "Our DFT code repeated the stable states in r²SCAN as single points on VASP's structures and spins, with its own PAW files and its own energies of the elements. It then searched each for a lower electronic state, with the spin free and the atoms held. The structures, the band edges, any change in a larger supercell and any hydrogen-like estimate are taken from the first calculation, so those aren't checked.", "levels_above_valence_band": {"(+2/0)": {"VASP_eV": 2.11, "dft_eV": 2.14, "difference_as_percent_of_the_gap": 0.6}, "(0/−2)": {"VASP_eV": 4.46, "dft_eV": 4.45, "difference_as_percent_of_the_gap": -0.1}}, "formation_energy_from_the_elements_in_mid_gap": {"VASP_eV": 5.59, "dft_eV": 5.48, "difference_as_percent": -2.0}, "search_by_charge": {"+2": "It found no state more than 0.05 eV lower.", "0": "It found no state more than 0.05 eV lower.", "−2": "It found no state more than 0.05 eV lower."}}, "g0w0": {"method": "Our DFT code ran G₀W₀ from r²SCAN, without spin–orbit coupling, on the host's own cell, with a k-mesh of 5×2×2, and on the defect's closed shells, with the supercell's 84 sites and one k-point. A closed shell's quasiparticle gives the level with the atoms held, and our own code corrects that for the cell's size, taking its charge as a point. VASP's energy of the relaxation that follows is added where an electron leaves, and subtracted where one arrives. A level that takes several electrons at once is the mean of its steps. These levels weren't converged in the cell's size or checked against measurements, and a d or f level can depend strongly on the functional from which G₀W₀ starts.", "host's_gap_eV": 6.63, "levels": {"(+2/0)": {"r²SCAN's_level_as_percent_of_HSE06's_gap": 37, "G₀W₀'s_level_above_its_valence_band_eV": 2.31, "as_percent_of_its_gap": 35, "steps": [{"from_charge": 2, "to_charge": 1, "G₀W₀'s_level_with_the_atoms_held_eV": 3.82, "r²SCAN's_relaxation_energy_eV": 1.15, "change_in_a_larger_supercell_eV": -0.04}, {"from_charge": 0, "to_charge": 1, "G₀W₀'s_level_with_the_atoms_held_eV": 0.78, "r²SCAN's_relaxation_energy_eV": 1.25, "change_in_a_larger_supercell_eV": -0.03}]}, "(0/−2)": {"r²SCAN's_level_as_percent_of_HSE06's_gap": 77, "G₀W₀'s_level_above_its_valence_band_eV": 4.79, "as_percent_of_its_gap": 72, "steps": [{"from_charge": 0, "to_charge": -1, "G₀W₀'s_level_with_the_atoms_held_eV": 5.84, "r²SCAN's_relaxation_energy_eV": 0.83, "change_in_a_larger_supercell_eV": 0.06}, {"from_charge": -2, "to_charge": -1, "G₀W₀'s_level_with_the_atoms_held_eV": 3.51, "r²SCAN's_relaxation_energy_eV": 0.99, "change_in_a_larger_supercell_eV": 0.02}]}}}}, "HSE06": {"method": {"name": "HSE06 supercell at one k-point, with the atoms relaxed from where r²SCAN left them after a search in PBEsol, and also from where the other hybrid did, and corrected for its size, with r²SCAN's changes of energy in a larger supercell of 168 atoms", "program": "Our DFT code, after the semilocal runs in VASP 6.6.1, with our own scripts for the search, the relaxations and the size correction", "known_error": "As it's run here, against 18 measured levels of s and p elements on a site (13 in Si or Ge), this method was 0.08 eV off on average, or 9% of the gap (36% at worst), and mostly too high, where guessing mid-gap is 32% off. That passed our mark. The tests of the method as it's run here weren't blind: the calculation, and our rules for which values count, were refined after results on those cases had been seen, though nothing was fitted to them."}, "values": {"host_band_gap_eV": 5.77, "stable_charges": [2, 0, -2], "transition_levels": [{"charges": "+2/0", "above_valence_band_eV": 2.03, "below_conduction_band_eV": 3.73}, {"charges": "0/-2", "above_valence_band_eV": 4.37, "below_conduction_band_eV": 1.4}]}}, "DD-RSH-CAM": {"method": {"name": "DD-RSH-CAM supercell at one k-point, with the atoms relaxed from where r²SCAN left them after a search in PBEsol, and also from where the other hybrid did, and corrected for its size, with r²SCAN's changes of energy in a larger supercell of 168 atoms", "program": "Our DFT code, after the semilocal runs in VASP 6.6.1, with our own scripts for the search, the relaxations and the size correction", "known_error": "As it's run here, against 16 measured levels of s and p elements on a site (13 in Si or Ge), this method was 0.10 eV off on average, or 10% of the gap (42% at worst), and mostly too high, where guessing mid-gap is 31% off. That passed our mark. It gave no value for 2 more. The tests of the method as it's run here weren't blind: the calculation, and our rules for which values count, were refined after results on those cases had been seen, though nothing was fitted to them."}, "values": {"host_band_gap_eV": 6.87, "stable_charges": [2, 0, -2, -3, -4], "transition_levels": [{"charges": "+2/0", "above_valence_band_eV": 2.74, "below_conduction_band_eV": 4.13}, {"charges": "0/-2", "above_valence_band_eV": 5.12, "below_conduction_band_eV": 1.75}, {"charges": "-2/-3", "above_valence_band_eV": 6.51, "below_conduction_band_eV": 0.36}, {"charges": "-3/-4", "above_valence_band_eV": 6.79, "below_conduction_band_eV": 0.08}]}}}, "agreement": "The functionals r²SCAN, HSE06 and DD-RSH-CAM agree that this defect can turn positive (a donor level) or negative (an acceptor level), but not on its charges: in r²SCAN and HSE06 it is stable at a charge of +2, 0 and −2; in DD-RSH-CAM at +2, 0, −2, −3 and −4. A level counts here however deep it is, and needn't dope the crystal. Of the levels that can be compared, (+2/0) differs most: r²SCAN, HSE06 and DD-RSH-CAM put it 37%, 35% and 40% of the way up their gaps, and differ by 5% of the gap. These results aren't independent: the hybrids start from r²SCAN's structures and spins, or from each other's, and try no other charge, and r²SCAN takes HSE06's band edges.", "formation_energy_from_the_elements_in_mid_gap": {"about": "The guest comes from its element at 0 K, and any atom that it replaces returns to its own, so no compound limits their chemical potentials. The Fermi level is in the middle of HSE06's gap, and each method has its own lowest charge there. The elements have r²SCAN's structures and magnetic orders in each method, but for weak moments and moves worth under 0.05 eV, and any change that r²SCAN found in a larger supercell is added in each. Unless it's noted otherwise, the r²SCAN and rev-vdW-DF2 values are VASP's, shifted by our DFT code's difference from it on single points in r²SCAN. The HSE06 value comes from the same code and supercells as its levels, with no dispersion forces. The rev-vdW-DF2 value comes from single points in VASP on r²SCAN's structures and spins, at each charge within 0.5 eV of the lowest in r²SCAN. HSE06's and rev-vdW-DF2's formation energies haven't been checked against measurements.", "r²SCAN": {"program": "VASP, shifted towards our DFT code", "charge": 0, "energy_eV": 5.48}, "HSE06": {"program": "our DFT code", "charge": 0, "energy_eV": 5.31, "by_charge_with_fermi_level_at_valence_band_top_eV": {"+2": 1.25, "0": 5.31, "−2": 14.05}}, "rev-vdW-DF2": {"program": "VASP, shifted towards our DFT code", "charge": 0, "energy_eV": 5.13}, "agreement": {"on_the_sign": "they agree", "spread_eV": 0.35, "spread_as_percent_of_the_mean_size": 7}}, "explaining_quantities": {"about": "These are for the first supercell, and the charges that came out stable, except those whose energy is only an estimate. Each functional relaxes from the last one's structure, and stops once it's predicted to gain under 8 meV more (16 in r²SCAN, after its first step), so distances may be a few hundredths of an Å off its own minimum, or still the last one's. One k-point can split bonds that should be equal, by as much as 6% for a soft centre in a narrow gap, and so a splitting of that size doesn't show a real distortion. A guest's move off its site may be false too. Orbitals are Kohn–Sham ones at the supercell's one k-point, which misses the band edges, and count from that functional's own valence-band top with no correction for the cell's charge, so they aren't transition levels. The nearest atoms needn't all be bonded.", "host_band_edges_on_r²SCAN's_structure_with_the_mean_potentials_aligned": {"r²SCAN": {"valence_band_top_eV": 0.0, "conduction_band_bottom_eV": 4.98}, "HSE06": {"valence_band_top_eV": -0.69, "conduction_band_bottom_eV": 5.08}}, "host_static_permittivity_in_r²SCAN_principal_values": [7.8, 7.8, 7.8], "r²SCAN": {"moments_and_shares": "within VASP's atomic spheres", "nearest_atoms_of_the_replaced_atom_Å": {"Si": [1.73, 1.73, 1.73]}, "by_charge": {"+2": {"nearest_atoms_Å": {"Si": [1.75, 1.77], "N": [2.54]}, "guest_off_its_site_Å": 0.31, "largest_move_of_a_host_atom_Å": 0.65, "the_cell's_moment_μB": 0, "highest_filled_orbital": {"eV": -0.38, "percent_on_the_guest": 0}, "lowest_empty_orbital": {"eV": 2.94, "percent_on_the_guest": 4}}, "0": {"nearest_atoms_Å": {"Si": [1.42, 2.06, 2.15]}, "guest_off_its_site_Å": 0.71, "largest_move_of_a_host_atom_Å": 0.39, "the_cell's_moment_μB": 0, "highest_filled_orbital": {"eV": 0.75, "percent_on_the_guest": 11}, "lowest_empty_orbital": {"eV": 4.2, "percent_on_the_guest": 1}}, "-2": {"nearest_atoms_Å": {"Si": [1.58, 1.68], "N": [2.15]}, "guest_off_its_site_Å": 1.26, "largest_move_of_a_host_atom_Å": 0.42, "the_cell's_moment_μB": 0, "highest_filled_orbital": {"eV": 2.43, "percent_on_the_guest": 1}, "lowest_empty_orbital": {"eV": 4.85, "percent_on_the_guest": 1}}}}, "HSE06": {"moments_and_shares": "Hirshfeld's and Voronoi's, in our DFT code", "nearest_atoms_of_the_replaced_atom_Å": {"Si": [1.73, 1.73, 1.73]}, "by_charge": {"+2": {"no_atom_moved_in_this_functional": true, "nearest_atoms_Å": {"Si": [1.75, 1.77], "N": [2.54]}, "guest_off_its_site_Å": 0.31, "largest_move_of_a_host_atom_Å": 0.65, "the_cell's_moment_μB": 0, "highest_filled_orbital": {"eV": -0.4, "percent_on_the_guest": 0}, "lowest_empty_orbital": {"eV": 3.88, "percent_on_the_guest": 24}}, "0": {"nearest_atoms_Å": {"Si": [1.42, 2.06, 2.14]}, "guest_off_its_site_Å": 0.7, "largest_move_of_a_host_atom_Å": 0.4, "the_cell's_moment_μB": 0, "highest_filled_orbital": {"eV": 0.86, "percent_on_the_guest": 16}, "lowest_empty_orbital": {"eV": 5.04, "percent_on_the_guest": 13}}, "-2": {"nearest_atoms_Å": {"Si": [1.58, 1.68], "N": [2.16]}, "guest_off_its_site_Å": 1.26, "largest_move_of_a_host_atom_Å": 0.44, "the_cell's_moment_μB": 0, "highest_filled_orbital": {"eV": 2.52, "percent_on_the_guest": 6}, "lowest_empty_orbital": {"eV": 5.62, "percent_on_the_guest": 8}}}}, "DD-RSH-CAM": {"moments_and_shares": "Hirshfeld's and Voronoi's, in our DFT code", "nearest_atoms_of_the_replaced_atom_Å": {"Si": [1.73, 1.73, 1.73]}, "by_charge": {"+2": {"nearest_atoms_Å": {"Si": [1.77, 1.79], "N": [2.55]}, "guest_off_its_site_Å": 0.32, "largest_move_of_a_host_atom_Å": 0.67, "the_cell's_moment_μB": 0, "highest_filled_orbital": {"eV": -0.41, "percent_on_the_guest": 0}, "lowest_empty_orbital": {"eV": 5.02, "percent_on_the_guest": 24}}, "0": {"nearest_atoms_Å": {"Si": [1.42, 2.08, 2.17]}, "guest_off_its_site_Å": 0.71, "largest_move_of_a_host_atom_Å": 0.41, "the_cell's_moment_μB": 0, "highest_filled_orbital": {"eV": 1.09, "percent_on_the_guest": 16}, "lowest_empty_orbital": {"eV": 6.13, "percent_on_the_guest": 12}}, "-2": {"nearest_atoms_Å": {"Si": [1.57, 1.69], "N": [2.16]}, "guest_off_its_site_Å": 1.25, "largest_move_of_a_host_atom_Å": 0.41, "the_cell's_moment_μB": 0, "highest_filled_orbital": {"eV": 2.85, "percent_on_the_guest": 6}, "lowest_empty_orbital": {"eV": 6.8, "percent_on_the_guest": 9}}, "-3": {"nearest_atoms_Å": {"Si": [1.52, 1.91], "N": [2.16]}, "guest_off_its_site_Å": 1.43, "largest_move_of_a_host_atom_Å": 0.43, "the_cell's_moment_μB": 1, "moment_on_the_guest_μB": 0.03, "highest_filled_orbital": {"eV": 4.23, "percent_on_the_guest": 8}, "lowest_empty_orbital": {"eV": 6.73, "percent_on_the_guest": 7}}, "-4": {"nearest_atoms_Å": {"Si": [1.53, 1.82], "N": [2.11]}, "guest_off_its_site_Å": 1.41, "largest_move_of_a_host_atom_Å": 0.42, "the_cell's_moment_μB": 0, "highest_filled_orbital": {"eV": 3.97, "percent_on_the_guest": 8}, "lowest_empty_orbital": {"eV": 7.2, "percent_on_the_guest": 6}}}}}, "structure": {"host": {"relaxed_in": "r²SCAN", "relaxed_by": "our DFT code", "cell": {"a": 7.606, "c": 2.906}, "sites": [["Si", "6h", 0.1754, 0.406, 0.25], ["N", "2c", "1/3", "2/3", 0.25], ["N", "6h", 0.3303, 0.2991, 0.25]], "starting_structure": "a measured one from the Crystallography Open Database"}, "defect_in_r²SCAN": {"supercell_vectors_Å": [[3.803, -6.587, 5.812], [-7.606, 0.0, 5.812], [-3.803, -6.587, -5.812]], "the_16_nearest_atoms_from_the_guest_by_charge_Å": {"+2": [["Si", 0.04, -1.75, 0.0], ["Si", -1.27, 1.24, 0.0], ["N", -2.54, 0.13, 0.0], ["N", -0.75, -2.09, -1.46], ["N", -0.75, -2.1, 1.46], ["Si", 2.47, 1.08, 0.0], ["N", -1.1, 2.11, 1.44], ["N", -1.11, 2.11, -1.45], ["N", 1.67, -2.25, 0.01], ["N", 0.31, 0.12, 2.8], ["N", 0.29, 0.13, -2.81], ["N", 1.74, 2.57, 0.0], ["N", 2.79, 0.38, -1.47], ["N", 2.79, 0.38, 1.47], ["Si", -1.08, 1.15, 2.9], ["Si", 0.09, -1.59, -2.9]], "0": [["Si", -0.2, -1.4, 0.02], ["Si", 1.41, 1.5, 0.01], ["Si", -1.15, 1.81, 0.03], ["N", 1.41, -1.94, 0.02], ["N", -0.99, -1.7, -1.47], ["N", -1.0, -1.7, 1.5], ["N", -2.6, 0.7, 0.03], ["N", 0.01, 0.68, -2.78], ["N", 2.32, 0.9, 1.42], ["N", 2.34, 0.92, -1.39], ["N", -0.06, 0.66, 2.83], ["Si", -0.18, -1.05, -2.86], ["Si", -0.21, -1.07, 2.91], ["N", -1.38, 2.72, -1.44], ["N", -1.41, 2.73, 1.5], ["Si", 2.25, -2.23, -1.45]], "-2": [["Si", -0.26, 1.41, 0.66], ["Si", 0.93, -1.27, 0.6], ["N", -1.93, 0.58, 0.74], ["N", 0.06, -2.03, -0.82], ["N", 0.97, 0.35, -2.13], ["Si", 2.2, 0.88, 0.73], ["N", -0.46, 2.42, -0.79], ["Si", -0.4, 1.41, -2.17], ["Si", -2.62, -0.04, -0.71], ["Si", 0.8, -1.38, -2.21], ["N", -0.02, -1.78, 2.08], ["N", -1.83, 0.42, -2.2], ["N", -0.5, 2.41, 2.16], ["Si", -1.41, -2.85, -0.78], ["N", 2.38, -2.3, 0.68], ["N", -2.79, -1.78, -0.75]]}}}, "notes": {"on all the methods": ["Charges from +2 to −4 were calculated, in a supercell of 84 atoms whose images lie 9.6 Å apart. There, at one mean-value k-point, away from Γ, VASP relaxed 151 defect structures with PBEsol, and then, with r²SCAN, the best at each charge that the defect held. A relaxation stops, often at its first step in the second functional, once it is predicted to gain under 4 meV more in the first or 8 meV in the second (16 after its first step), and that gain is counted. One that runs out of steps may have up to 50 meV left. The size correction (after Kumagai and Oba) uses a static permittivity of 7.7 to 7.8 by axis. Of the structures in PBEsol, 84 began from random distortions on the reported site, at charges of +2, +1, 0, −1, −2, −3 and −4, and two of these came to no usable end. Where PBEsol left other forms near the best there, the lowest few were relaxed in r²SCAN too. Last, twelve in PBEsol began from the best structure of a nearby charge. That stage found no clearly lower state that is counted. Since the first supercell's size can decide between close structures, one more of them, at a charge of +2, was relaxed in r²SCAN in a larger one too. No clearly lower state came of that. Each of two sites of N had its own search through the charges. The numbers here are for the site N1, on which the defect costs least in r²SCAN, to within 0.05 eV, at a charge of 0.", "The levels on the other site are only for information, and are from r²SCAN's energies in the first supercell, counted from HSE06's valence-band top. On N2 it costs 0.06 eV more in mid-gap, and has (+2/0) at 2.09 eV; (0/−2) at 3.72 eV; (−2/−3) at 5.67 eV.", "Only the nearest neighbours are listed, so longer bonds may be left out.", "An element's sites are numbered in the order in which the structure lists them.", "Every value leaves out spin–orbit coupling, which in r²SCAN hardly changes the host's gap.", "The host was relaxed with its symmetry kept. On a coarser k-mesh that both codes took, VASP's gap with the supercell's PAW files differs from our DFT code's in HSE06 by −0.003 eV (−0.1%), and in DD-RSH-CAM by +0.005 eV (+0.1%).", "DD-RSH-CAM's share of exact exchange comes from the electronic permittivity in r²SCAN, and wasn't made self-consistent. Fitted to the screening in the random-phase approximation on r²SCAN's bands, its inverse range is 1.46 Å⁻¹.", "The search can still miss a lower structure. In 91 settled defects of a random sample, twelve further random starting structures at each charge that they held lowered the least energy at some Fermi level by over 0.1 eV in 11, in r²SCAN's first supercell. The median of those falls was 0.4 eV (17% of the gap), and the largest 1.9 eV. Counting unstable charges too, 27 of 424 states fell by over 0.1 eV. This record's values include no such further random structures.", "To scale any error here, 0.1 eV is 1.7% of this crystal's gap in HSE06. The tests and other runs of ours that the methods' notes cite mostly used earlier builds of the programs."], "on r²SCAN": ["Aligned by the mean electrostatic potential, HSE06's valence-band top lies 0.69 eV below r²SCAN's, and its conduction-band bottom 0.10 eV above r²SCAN's, whose gap is 4.98 eV with the supercell's settings. Unless it is said below, a deep level stays put while those edges move, so its depth changes by that edge's shift.", "With r²SCAN, VASP also relaxed the states that are stable or nearly so in a larger supercell, of 168 atoms whose images lie 13.2 Å apart, and corrected them likewise. That changed their energies by +0.04 eV at +2, +0.01 eV at +1, −0.03 eV at 0, +0.03 eV at −1, +0.05 eV at −2 and +0.06 eV at −3. The results include those changes, while the structures and the relaxation that follows a capture are the first cell's. Any other charge takes the change of the nearest one that was repeated. Counting from the valence-band top, the first cell alone gave (+2/0) at 2.14 eV; (0/−2) at 4.42 eV.", "The level (+2/0) takes more than one electron at once (negative U), and there the charge +1 lies 0.15 eV higher. The level (0/−2) takes more than one electron at once (negative U), and there the charge −1 lies 0.16 eV higher.", "At a charge of +2, it has 2 Si at 1.76 Å, where N had 3 Si at 1.73 Å (of which 1 Si is now 2.70 Å away), and lies 0.3 Å off the site. At a charge of 0, it has 1 Si at 1.42 Å, where N had 3 Si at 1.73 Å (of which 2 Si are now 2.06 to 2.15 Å away), and lies 0.7 Å off the site. At a charge of −2, it has 2 Si at 1.58 to 1.68 Å, where N had 3 Si at 1.73 Å (of which 1 Si is now 2.48 Å away), and lies 1.3 Å off the site.", "At a charge of −4 it or the atoms near it can rearrange, but the best such structure that was found misses being stable by 0.49 eV where it comes nearest: it has 2 Si at 1.52 to 1.80 Å, where N had 3 Si at 1.73 Å (of which 1 Si is now 2.36 Å away), and lies 1.4 Å off the site.", "At a charge of +2 the defect can capture an electron from the conduction-band bottom, which frees 3.51 eV. The atoms then move, by 3.4 amu^½ Å in mass-weighted distance, and give 1.15 eV to phonons, so the emission peaks at 2.36 eV. Of that relaxation, 0.22 eV is the correction for the cell's size, mostly for the ions' polarisation beyond it. The motion and its forces are only those within the cell. By the forces that set off that motion, the phonons' mean energy is 72 meV, and so the Huang–Rhys factor is 16. That makes the band 0.68 eV wide at half its height in the cold, and 0.72 eV at 300 K. The two states' parabolas cross 1.2 eV up, which is the classical barrier to capture without light. Any error in HSE06's gap passes into these energies. This capture is at the level (+2/+1), 2.26 eV above the valence-band top and 3.51 eV below the conduction-band bottom. That isn't among the levels above, since the state at a charge of +1 misses being stable by 0.15 eV where it comes nearest. In that state, with one unpaired electron and 63% of the atoms' spin on three Si and one N, it has 1 Si at 1.55 Å, where N had 3 Si at 1.73 Å (of which 2 Si are now 2.06 to 2.14 Å away), and lies 0.4 Å off the site. Stiff modes rule the phonons' mean energy, so the Huang–Rhys factor is a lower bound. The electron is taken from its band's edge, though by this method it first traps itself in this crystal, by perhaps 0.28 eV, which would lower the zero-phonon line by as much. In our tests of an earlier version of this method in GaN, emission peaks were 0.15 to 0.9 eV too low, or 4 to 26% of its gap.", "H₂ and N₂ are taken as no richer than at 1000 K and 1 bar, and all else is at 0 K. With the Fermi level less than 0.13 eV above the valence-band top its energy is below zero, so it would form until it had pushed the Fermi level back.", "The size correction reaches 4.0 eV in the first supercell, so the energy at a charge of −3 and −4 is less sure. HSE06 often makes so wide a gap too narrow, by a few tenths of an eV or, in the widest, by over 2 eV, so levels may lie further from one edge or both than is given, and one just inside the true gap may be missed. The edges' error also passes into the formation energies of charged states, and of those with a shallow or localised carrier.", "The chemical potentials rest on energies at 0 K in r²SCAN, by our DFT code, of the elements, the host and any competing phases, each relaxed within its symmetry and searched for lower magnetic states in small cells. Those phases were picked from lists of known and predicted crystals by earlier calculations and learned potentials' estimates, so one may have been missed. Unmeasured cells that seem to be only the host with a little of the guest weren't counted."], "on HSE06": ["Our DFT code then relaxed the perfect cell and eight of the defect's structures in HSE06, on the same lattice. The perfect cell's atoms hardly moved. The valence-band top and the gap of 5.77 eV are HSE06's by our DFT code for the crystal's own cell, whose atoms were relaxed likewise, but on a k-mesh and with its symmetry kept. That hardly changed the gap.", "At each structure's end our DFT code searched for a lower electronic state, with the net spin free. The atoms were held in that search, so it can miss a state that is lower only once they have moved. For the states that count it found none more than 0.03 eV lower.", "At a charge of −1 the defect was also relaxed from the structure and spin that it has in DD-RSH-CAM, which gave the state that counts, whose gain on relaxing is from there.", "With r²SCAN, VASP also relaxed the states that are stable or nearly so in a larger supercell, of 168 atoms whose images lie 13.2 Å apart, and corrected them likewise. That changed their energies by +0.04 eV at +2, +0.01 eV at +1, −0.03 eV at 0, +0.03 eV at −1, +0.05 eV at −2 and +0.06 eV at −3. HSE06 wasn't run in that cell, and its energies at those charges are given the same changes. Any other charge takes the change of the nearest one that was repeated.", "As the Fermi level rises through the gap, the defect's charge goes from +2 to 0, then −2. (+2/0) lies 2.03 eV above the valence-band top and 3.73 eV below the conduction-band bottom. It takes more than one electron at once (negative U), and there the charge +1 lies 0.24 eV higher. (0/−2) lies 4.37 eV above the valence-band top and 1.40 eV below the conduction-band bottom. It takes more than one electron at once (negative U), and there the charge −1 lies 0.21 eV higher.", "Counting from the valence-band top, the study from r²SCAN's energies, in the same gap, has (+2/0) at 2.11 eV; (0/−2) at 4.46 eV.", "At a charge of +2, it has 2 Si at 1.76 Å, where N had 3 Si at 1.73 Å (of which 1 Si is now 2.70 Å away), and lies 0.3 Å off the site. At a charge of 0, it has 1 Si at 1.42 Å, where N had 3 Si at 1.73 Å (of which 2 Si are now 2.06 to 2.14 Å away), and lies 0.7 Å off the site. At a charge of −2, it has 2 Si at 1.58 to 1.68 Å, where N had 3 Si at 1.73 Å (of which 1 Si is now 2.47 Å away), and lies 1.3 Å off the site.", "At a charge of −4 it can rearrange, but the best such structure that was found misses being stable by 0.31 eV where it comes nearest: it has 2 Si at 1.53 to 1.81 Å, where N had 3 Si at 1.73 Å (of which 1 Si is now 2.36 Å away), and lies 1.4 Å off the site.", "The defect's own relaxation in HSE06 gained 0.00 eV at +2, 0.01 eV at +1, 0.00 eV at 0, 0.02 eV at −1, 0.01 eV at −2, 0.01 eV at −3 and 0.01 eV at −4.", "The following capture's numbers are only for information, and aren't settled, since one of its two states isn't counted as stable. At a charge of +2 the defect can capture an electron from the conduction-band bottom, which frees 3.49 eV. The atoms then move, by 3.4 amu^½ Å in mass-weighted distance, and give 1.11 eV to phonons, so the emission peaks at 2.38 eV. Of that relaxation, 0.22 eV is the correction for the cell's size, mostly for the ions' polarisation beyond it. The motion and its forces are only those within the cell. By the forces that set off that motion, the phonons' mean energy is 74 meV, and so the Huang–Rhys factor is 15. That makes the band 0.68 eV wide at half its height in the cold, and 0.72 eV at 300 K. The two states' parabolas cross 1.3 eV up, which is the classical barrier to capture without light. Any error in HSE06's gap passes into these energies. This capture is at the level (+2/+1), 2.28 eV above the valence-band top and 3.49 eV below the conduction-band bottom. That isn't among the levels above, since the state at a charge of +1 misses being stable by 0.24 eV where it comes nearest. In that state, with one unpaired electron and 54% of the atoms' spin on three Si, it has 1 Si at 1.54 Å, where N had 3 Si at 1.73 Å (of which 2 Si are now 2.07 to 2.15 Å away), and lies 0.5 Å off the site.", "HSE06 often makes so wide a gap too narrow, by a few tenths of an eV or, in the widest, by over 2 eV, so levels may lie further from one edge or both than is given, and one just inside the true gap may be missed."], "on DD-RSH-CAM": ["Our DFT code then relaxed the perfect cell and eight of the defect's structures in DD-RSH-CAM, on the same lattice. The perfect cell's atoms moved by up to 0.01 Å, which gained 0.00 eV, and the defect's structures were given the same moves beforehand. The valence-band top and the gap of 6.87 eV are DD-RSH-CAM's by our DFT code for the crystal's own cell, whose atoms were relaxed likewise, but on a k-mesh and with its symmetry kept. That hardly changed the gap. DD-RSH-CAM's share of exact exchange falls from 100% at short range to 25% at long range, which is the inverse of the crystal's electronic permittivity, and is half way between at 0.3 Å.", "At each structure's end our DFT code searched for a lower electronic state, with the net spin free. The atoms were held in that search, so it can miss a state that is lower only once they have moved. For the states that count it found none more than 0.03 eV lower.", "At a charge of −1 the defect was also relaxed from the structure and spin that it has in HSE06, which gave no clearly lower state that it holds tightly.", "With r²SCAN, VASP also relaxed the states that are stable or nearly so in a larger supercell, of 168 atoms whose images lie 13.2 Å apart, and corrected them likewise. That changed their energies by +0.04 eV at +2, +0.01 eV at +1, −0.03 eV at 0, +0.03 eV at −1, +0.05 eV at −2 and +0.06 eV at −3. DD-RSH-CAM wasn't run in that cell, and its energies at those charges are given the same changes. Any other charge takes the change of the nearest one that was repeated.", "As the Fermi level rises through the gap, the defect's charge goes from +2 to 0, then −2, then −3, then −4. (+2/0) lies 2.74 eV above the valence-band top and 4.13 eV below the conduction-band bottom. It takes more than one electron at once (negative U), and there the charge +1 lies 0.24 eV higher. (0/−2) lies 5.12 eV above the valence-band top and 1.75 eV below the conduction-band bottom. It takes more than one electron at once (negative U), and there the charge −1 lies 0.13 eV higher. (−2/−3) lies 6.51 eV above the valence-band top and 0.36 eV below the conduction-band bottom. (−3/−4) lies 6.79 eV above the valence-band top and 0.08 eV below the conduction-band bottom.", "Counting from the valence-band top, the study from r²SCAN's energies, in HSE06's gap of 5.8 eV, has (+2/0) at 2.11 eV; (0/−2) at 4.46 eV. That puts (+2/0) 3.66 eV and (0/−2) 1.31 eV below HSE06's conduction-band bottom.", "At a charge of +2, it has 2 Si at 1.78 Å, where N had 3 Si at 1.73 Å (of which 1 Si is now 2.71 Å away), and lies 0.3 Å off the site. At a charge of 0, it has 1 Si at 1.42 Å, where N had 3 Si at 1.73 Å (of which 2 Si are now 2.08 to 2.17 Å away), and lies 0.7 Å off the site. At a charge of −2, it has 2 Si at 1.57 to 1.69 Å, where N had 3 Si at 1.73 Å (of which 1 Si is now 2.49 Å away), and lies 1.3 Å off the site. At a charge of −3, with one unpaired electron and 51% of the atoms' spin on three Si, it has 2 Si at 1.52 to 1.91 Å, where N had 3 Si at 1.73 Å (of which 1 Si is now 2.48 Å away), and lies 1.4 Å off the site. At a charge of −4, it has 2 Si at 1.53 to 1.82 Å, where N had 3 Si at 1.73 Å (of which 1 Si is now 2.38 Å away), and lies 1.4 Å off the site.", "The defect's own relaxation in DD-RSH-CAM gained 0.01 eV at +2, 0.02 eV at +1, 0.01 eV at 0, 0.14 eV at −1, 0.01 eV at −2, 0.02 eV at −3 and 0.02 eV at −4.", "The following capture's numbers are only for information, and aren't settled, since one of its two states isn't counted as stable. At a charge of +2 the defect can capture an electron from the conduction-band bottom, which frees 3.90 eV. The atoms then move, by 3.3 amu^½ Å in mass-weighted distance, and give 1.13 eV to phonons, so the emission peaks at 2.77 eV. Of that relaxation, 0.21 eV is the correction for the cell's size, mostly for the ions' polarisation beyond it. The motion and its forces are only those within the cell. By the forces that set off that motion, the phonons' mean energy is 79 meV, and so the Huang–Rhys factor is 14. That makes the band 0.70 eV wide at half its height in the cold, and 0.74 eV at 300 K. The two states' parabolas cross 1.7 eV up, which is the classical barrier to capture without light. Any error in DD-RSH-CAM's gap passes into these energies. This capture is at the level (+2/+1), 2.98 eV above the valence-band top and 3.90 eV below the conduction-band bottom. That isn't among the levels above, since the state at a charge of +1 misses being stable by 0.24 eV where it comes nearest. In that state, with one unpaired electron and 54% of the atoms' spin on three Si, it has 1 Si at 1.55 Å, where N had 3 Si at 1.73 Å (of which 2 Si are now 2.10 to 2.18 Å away), and lies 0.5 Å off the site.", "That near the conduction-band bottom, and at so high a charge, (−3/−4) may not lie in the gap at all, given the error of the correction for the cell's size.", "In the study in r²SCAN, the last electron at a charge of −3 and −4 is bound hardly more deeply, if at all, than one that traps itself in the perfect crystal, which gains perhaps 0.28 eV with its self-interaction avoided. So it may belong or pass to the host, and those charges may not be stable."]}, "run_times": ["HSE06 single point, with a search for lower states, in our DFT code (84 atoms): 217 s on 8 vCPUs (AMD EPYC).", "HSE06 relaxation, with a search for lower states, in our DFT code, 2 runs (84 atoms): 9 to 22 s each on one H200.", "HSE06 band edges of the host in our DFT code (14 atoms): 9 s on 16 vCPUs (AMD EPYC).", "HSE06 relaxation of the host's own cell in our DFT code (14 atoms): 15 s on 8 vCPUs (AMD EPYC).", "HSE06 band edges of the host in our DFT code (14 atoms): 36 s on 8 vCPUs (Intel Xeon).", "HSE06 relaxation, with a search for lower states, in our DFT code, 8 runs (84 atoms): 182 to 1,568 s each on 8 vCPUs (AMD EPYC, Intel Xeon).", "DD-RSH-CAM single point, with a search for lower states, in our DFT code (84 atoms): 264 s on 8 vCPUs (AMD EPYC).", "DD-RSH-CAM relaxation, with a search for lower states, in our DFT code, 4 runs (84 atoms): 12 to 44 s each on one H200.", "DD-RSH-CAM band edges of the host in our DFT code (14 atoms): 12 s on 16 vCPUs (AMD EPYC).", "DD-RSH-CAM relaxation of the host's own cell in our DFT code (14 atoms): 55 s on 8 vCPUs (Intel Xeon).", "DD-RSH-CAM band edges of the host in our DFT code (14 atoms): 49 s on 8 vCPUs (Intel Xeon).", "DD-RSH-CAM relaxation, with a search for lower states, in our DFT code, 6 runs (84 atoms): 277 to 1,221 s each on 8 vCPUs (AMD EPYC, Intel Xeon).", "HSE06 single point, with a search for lower states, in our DFT code (84 atoms): 12 s on one H200.", "DD-RSH-CAM single point, with a search for lower states, in our DFT code (84 atoms): 30 s on one H200.", "HSE06 single point of a reference in our DFT code, 2 runs (2 atoms): 5 to 8 s each on 8 vCPUs (AMD EPYC).", "r²SCAN single point, with a search for lower states, in our DFT code, 4 runs (84 atoms): 31 to 63 s each on 8 vCPUs (AMD EPYC, Intel Xeon).", "r²SCAN single point of a reference in our DFT code, 2 runs (2 atoms): 3 to 4 s each on 8 vCPUs (AMD EPYC).", "G₀W₀ of the host in our DFT code (14 atoms): 8 s on 16 vCPUs (AMD EPYC).", "G₀W₀ of a doped supercell in our DFT code, 3 runs (84 atoms): 50 to 153 s each on 16 vCPUs (AMD EPYC)."]}